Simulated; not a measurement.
{"formula": "BaMo3O10", "space_group": "P2_1/c", "property": "elastic stiffness", "method": {"name": "r²SCAN, from the stresses under strains of about 1% with the atoms relaxed, at 0 K", "program": "dft", "known_error": "In our tests of r²SCAN on semiconductors and insulators without moments, the bulk modulus was typically 6% from the measured one (167 crystals), and the shear modulus 4%, mostly too high (57)."}, "notes": ["The constants are the independent ones, in Voigt's notation, with x along a and y in the plane of a and b.", "The first three moduli are a polycrystal's, as Hill's means of Reuss's and Voigt's bounds, and they give the sound speeds and the Debye temperature. The hydrostatic bulk modulus is a single crystal's, in the limit of zero pressure. The minimum conductivity is Cahill's estimate of what vibrations alone would carry in the same solid fully disordered, at high temperature, and isn't the crystal's.", "An elastically stable crystal can still have unstable vibrations.", "The remaining notes are on the crystal's structure and ground state.", "The gap in r²SCAN is typically 20 to 30% too narrow, by our tests."], "caution": "Some of these results are doubtful; see the notes after them.", "structure": {"cell": {"a": 7.063, "b": 7.571, "c": 15.136, "beta": 106.34}, "sites": [["Ba", "4e", 0.1779, 0.1276, 0.3165], ["Mo", "4e", 0.2817, 0.1371, 0.6002], ["Mo", "4e", 0.3296, 0.6474, 0.6348], ["Mo", "4e", 0.3479, 0.6276, 0.4148], ["O", "4e", 0.1068, 0.1468, 0.6607], ["O", "4e", 0.111, 0.6113, 0.6617], ["O", "4e", 0.1464, 0.1297, 0.4877], ["O", "4e", 0.189, 0.6153, 0.3066], ["O", "4e", 0.1961, 0.636, 0.4909], ["O", "4e", 0.3439, 0.6127, 0.1195], ["O", "4e", 0.3663, 0.1205, 0.1149], ["O", "4e", 0.4318, 0.1128, 0.929], ["O", "4e", 0.4332, 0.6394, 0.9157], ["O", "4e", 0.4953, 0.135, 0.7577]], "relaxed_in": "r²SCAN", "starting_structure": "a calculated one from the Materials Project"}, "values": {"bulk_modulus_GPa": 50.6, "shear_modulus_GPa": 30.8, "young_modulus_GPa": 76.7, "poisson_ratio": 0.25, "elastically_stable": true, "elastic_constants_GPa": {"C11": 57.1, "C12": 39.7, "C13": 19.1, "C22": 156, "C23": 49.2, "C33": 97.7, "C44": 41.8, "C55": 25.3, "C66": 31.5, "C15": -0.8, "C25": -16.3, "C35": -18.6, "C46": -2.3}, "density_g_per_cm3": 5.0, "hydrostatic_bulk_modulus_GPa": 42.7, "bulk_modulus_bounds_GPa": [42.7, 58.6], "shear_modulus_bounds_GPa": [28.2, 33.3], "universal_anisotropy_index": 1.3, "bulk_over_shear_modulus": 1.65, "young_moduli_along_x_y_z_GPa": [45.6, 111, 73.0], "linear_compressibilities_along_x_y_z_per_TPa": [14.2, 0.91, 8.37], "longitudinal_sound_speed_km_per_s": 4.28, "transverse_sound_speed_km_per_s": 2.48, "mean_sound_speed_km_per_s": 2.75, "debye_temperature_K": 341, "minimum_lattice_thermal_conductivity_W_per_m_K": 0.89}, "ground_state": {"method": "r²SCAN", "program": "dft", "energy_above_hull_meV_per_atom": 6, "magnetic_order": "none"}, "notes_on_the_results": {"notes": ["The crystal is so anisotropic that its polycrystal's bulk modulus, and what follows from that, is only a rough guide.", "The remaining notes are on the crystal's structure and ground state.", "The crystal's relaxation began in space group P2_1 with 56 atoms in the primitive cell, and ended within 0.03 Å of the higher symmetry of space group P2_1/c."]}, "run_times": {"this_property": ["r²SCAN relaxation in a fixed cell for the elastic constants, 9 runs (56 atoms, 24 k-points): from 36 s (1 step) to 2.9 min (9 steps) on 16 vCPUs (AMD EPYC), summing to 20 min."]}}